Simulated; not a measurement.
{"formula": "C4H6AgN3", "space_group": "I-42d", "property": "point defect", "of": {"defect": "P on N's site", "site": ["N", "16e", 0.1183, 0.7194, 0.2301]}, "method": {"name": "r²SCAN+rVV10 supercell at one k-point, searched from several starting structures in PBEsol, corrected for its size, and set against HSE06's band edges", "program": "VASP 6.6.1, with our DFT code for the band edges and the permittivity, and pydefect 0.10.1 for the correction"}, "notes": ["Charges from +2 to −4 were calculated, in a supercell of 112 atoms whose images lie 9.8 Å apart. There, at one mean-value k-point, away from Γ, VASP relaxed 22 defect structures with PBEsol, and then, with r²SCAN+rVV10, the best at each charge that the defect held. A relaxation stops, often at its first step in the second functional, once it is predicted to gain under 4 meV more in the first or 8 meV in the second, and that gain is counted. One that runs out of steps may have up to 50 meV left. The size correction (after Kumagai and Oba) uses a static permittivity of 3.3 to 4.2 by axis. Of two sites it is on the one that is lowest at a charge of 0, by 0.98 eV in PBEsol. Its other charges were started only there, and on another site its levels may differ.", "An electron that might trap itself beside it wasn't sought. Only the nearest neighbours are listed, so longer bonds may be left out.", "The remaining notes are on the crystal's structure and ground state.", "The gap in r²SCAN+rVV10 is typically 20 to 30% too narrow, by our tests."], "caution": "Some of these results are doubtful; see the notes after them.", "values": {"stable_charges": null, "transition_levels": null, "formation_energy_with_fermi_level_at_valence_band_top_eV": null, "formation_energy_with_fermi_level_in_mid_gap_eV": null}, "structure": {"cell": {"a": 14.864, "c": 4.901}, "sites": [["Ag", "8d", 0.1836, 0.25, 0.125], ["C", "16e", 0.0027, 0.639, 0.5018], ["C", "16e", 0.0325, 0.7025, 0.2869], ["N", "8d", 0.0233, 0.25, 0.125], ["N", "16e", 0.1183, 0.7194, 0.2301], ["H", "16e", 0.0483, 0.17, 0.6186], ["H", "16e", 0.0278, 0.0789, 0.8372], ["H", "16e", 0.0597, 0.619, 0.6281]], "relaxed_in": "r²SCAN+rVV10", "starting_structure": "a measured one from the Crystallography Open Database"}, "ground_state": {"method": "r²SCAN+rVV10", "program": "our DFT code", "energy_above_hull_meV_per_atom": 179, "magnetic_order": "none"}, "notes_on_the_results": {"notes": ["The band edges are HSE06's, by our DFT code, 4.3 eV apart. Aligned by the mean electrostatic potential, HSE06's valence-band top lies 0.71 eV below r²SCAN+rVV10's, and its conduction-band bottom 0.47 eV above r²SCAN+rVV10's, whose gap is 3.10 eV with the supercell's settings. Unless it is said below, a deep level stays put while those edges move, so its depth changes by that edge's shift.", "The defect's levels aren't settled, since at a charge of −1 and −2 the whole cell rearranged. Started from the same rearrangement, the perfect supercell gains nothing that matters in PBEsol, so the rearrangement is the defect's own, and reaches too far for this cell.", "The study goes on without counting those runs of the defect, so none of the numbers below is settled. That leaves no calculated state at a charge of −1 and −2, though one there may be stable. It may lie far lower, so any formation energy below may be far too high, and any charge beyond those that were calculated is a guess. The states that are counted give no level in the gap.", "At a charge of 0, it has 1 N at 1.68 Å and 1 C at 1.72 Å, where N had 1 C at 1.33 Å and 1 N at 1.37 Å, and lies 0.7 Å off the site, and one H atom has moved 0.7 Å off its site.", "Formation energy, not settled: 1.66 eV with the Fermi level in mid-gap (1.66 eV at the valence-band top and 1.66 eV at the conduction-band bottom), with chemical potentials, counted from the elements at 0 K, of −1.48 eV for P and −0.13 eV for N, in equilibrium with elemental C, solid C₃H₆N₆ and solid P₃N₉H₁₂ from the Materials Project. By these energies the crystal can't form from H₂ and N₂ at 1000 K and 1 bar (−0.71 eV for H and −1.03 eV for N), so, of the growths that its competing phases allow, the one that needs the least of those gases is taken, whether or not it is the best. These energies put the crystal 179 meV per atom above its competing phases of other formulas, so it is taken as level with them, which narrows the chemical potentials' range or fixes them.", "At a charge of −3 and −4 at least one starting structure didn't settle, or rearranged the whole cell, and is left out.", "These further numbers aren't settled. States at a charge of −1 and −2 aren't counted, since the whole cell rearranged. If they are counted, then by r²SCAN+rVV10's own states, at 0, −1 and −2, (0/−1) lies 0.88 eV below the conduction-band bottom, and (−1/−2) lies 0.50 eV below the conduction-band bottom.", "The remaining notes are on the crystal's structure and ground state.", "Its volume ends 7% smaller than in the measured structure from which it began.", "Learned potentials relaxed some other structures of this formula and put them higher, and DFT didn't calculate them, so one may still be lower."], "on_the_method": {"known_error": "This sort of defect wasn't checked systematically, but donors' levels deeper than 0.1 eV were 0.4 eV from measured ones on average, and anion vacancies' 0.6 eV; formation energies were 0.5 eV off for Schottky and Frenkel pairs, nearly all in halides, and a like calculation of neutral oxygen vacancies was 0.8 eV off."}}, "run_times": {"this_property": ["Our DFT code, r²SCAN single point (56 atoms, 24 k-points): 21 s on 4 vCPUs (AMD EPYC).", "Our DFT code, r²SCAN single point (56 atoms, 81 k-points): 20 s on 16 vCPUs (AMD EPYC).", "Our DFT code, r²SCAN single point with band energies, 2 runs (56 atoms, 24 k-points): 15 s (bands at 9 k-points) and 26 s (bands at 22 k-points) on 16 vCPUs (AMD EPYC).", "Our DFT code, HSE06 single point (56 atoms, 24 k-points): 3.0 min on 16 vCPUs (AMD EPYC).", "Our DFT code, r²SCAN single point with band energies (56 atoms, 40 k-points, bands at 4 k-points): 13 s on 16 vCPUs (AMD EPYC).", "Our DFT code, r²SCAN DFPT Γ-point phonons, permittivity and Born charges with their ground state (56 atoms, 24 k-points, further k-points of its own for the field's response): 2.2 min on 16 vCPUs (AMD EPYC).", "pydefect, finite-size charge corrections, 30 runs: 2 to 4 s each on 4 vCPUs, summing to 72 s.", "Its runs, timed or not, include those on the perfect crystal, and any on an element, but not those behind its hull of competing phases."]}}